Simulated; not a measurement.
{"formula": "CaMnP2", "space_group": "Pnma", "property": "magnetic ground state among collinear orders", "method": {"name": "r²SCAN", "program": "dft", "known_error": "On metals of V to Ni other than oxides and halides in our tests, it told rightly whether a magnet has a net moment or is an antiferromagnet in 82 of 96, made strong magnets' net moments 14% too large on average, and gave moments to 13 of 22 that have no magnetic order. Its competing phases and elements may have used any of our builds. Put on one zero, their energies agreed within 0.13 meV per atom in nine of ten, but about one magnetic run in fifty ended in another state."}, "notes": ["The moments are spins alone, and a site's is that within a sphere whose radius is about 0.4 of its atom's shortest bond.", "Plain r²SCAN's moments in the antiferromagnetic metals that we tested were about right where the measured ones are large, but 1 to 2 μB too high where those are about 2 μB or less. Plain r²SCAN also gives moments, small or large, to many metals that have no magnetic order."], "caution": "Some of these results are doubtful; see the notes after them.", "values": {"magnetic_order": "antiferromagnetic", "kind_of_order_is_decided_in_this_method": true, "net_moment_μB_per_formula_unit": 0.0, "site_moments_μB": {"Mn": [3.53, -3.53]}, "list_of_orders": [{"order": "the ground state's order (spins opposed in all of the Mn–Mn pairs at 2.72 Å, none at 3.77 Å and none at 10.31 Å)", "energy_meV_per_magnetic_atom": -532}, {"order": "spins opposed in all of the Mn–Mn pairs at 2.72 Å, none at 3.77 Å and half at 10.31 Å", "energy_meV_per_magnetic_atom": -531}, {"order": "spins opposed in half of the Mn–Mn pairs at 2.72 Å, all at 3.77 Å and none at 10.31 Å", "energy_meV_per_magnetic_atom": -387}, {"order": "spins opposed in half of the Mn–Mn pairs at 2.72 Å, all at 3.77 Å and all at 10.31 Å", "energy_meV_per_magnetic_atom": -310}, {"order": "parallel spins", "energy_meV_per_magnetic_atom": 0}]}, "structure": {"cell": {"a": 20.611, "b": 3.768, "c": 3.933}, "sites": [["Ca", "4c", 0.1087, 0.25, 0.1943], ["Mn", "4c", 0.2519, 0.25, 0.6965], ["P", "4c", 0.0035, 0.25, 0.678], ["P", "4c", 0.3205, 0.25, 0.1964]], "relaxed_in": "r²SCAN", "starting_structure": "a calculated one from the Alexandria database"}, "ground_state": {"method": "r²SCAN", "program": "dft", "energy_above_hull_meV_per_atom": 52}, "notes_on_the_results": {"notes": ["By their coarse meshes of k-points, the list's energies can be several meV off.", "Another structure of this formula, one from our own calculations in space group Amm2, lies 24 meV per atom below the crystal.", "Spins are opposed in all of the Mn–Mn pairs at 2.72 Å and in none at 3.77 Å. The spins form alternating (001) layers, 2.0 Å apart.", "This is the lowest state found from 30 collinear starts. The list's distances and energies, per Mn, are from rougher runs with fewer k-points, on one structure close to the final one. With the two compared states relaxed and with the full k-points, this state lies 431 meV per Mn below parallel spins. The list leaves out further states, from −310 up.", "The ground state's bands, in r²SCAN, touch or overlap only slightly, and that functional can close a real gap."]}}